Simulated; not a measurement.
{"formula": "SiN2", "space_group": "Pa-3", "property": "Seebeck coefficient against doping and temperature", "of": {"carriers": "electrons"}, "method": {"name": "Boltzmann equation at a constant relaxation time, on HSE06's bands with spin–orbit coupling, as our own script fitted them to its levels and r²SCAN's", "program": "The DFT code and BoltzTraP2 26.3.1"}, "notes": ["BoltzTraP2 interpolated the bands from 406 k-points that symmetry leaves distinct, and misses further points near the edges by about 2 meV.", "Each mass is that of one parabolic band with as many electrons and the same conductivity or Seebeck coefficient.", "While one sign of carrier conducts, the coefficient depends on how the relaxation time changes with energy, and not on its length. The second set of values has scattering in proportion to the density of states, which in doped crystals missed measurements by more, nearly always falling short, and sometimes had the wrong sign.", "Doping only moves the Fermi level in the static crystal's bands, which is crude at 10²¹ per cm³. Phonon drag and polarons are left out, and whether the crystal can be so doped or so heated isn't calculated.", "The remaining notes are on the crystal's structure and ground state.", "The gap in r²SCAN is typically 20 to 30% too narrow, by our tests."], "caution": "Some of these results are doubtful; see the notes after them.", "structure": {"cell": {"a": 4.44}, "sites": [["Si", "4a", 0, 0, 0], ["N", "8c", 0.4043, 0.4043, 0.4043]], "relaxed_in": "r²SCAN", "starting_structure": "a calculated one from the Open Quantum Materials Database"}, "values": {"net_doping_per_cm3": [1e+18, 1e+19, 1e+20, 1e+21], "seebeck_coefficient_microvolt_per_K": {"300 K": [-628, -430, -238, -88], "600 K": [-729, -531, -335, -160], "900 K": [-790, -591, -394, -208]}, "seebeck_coefficient_with_scattering_by_density_of_states_microvolt_per_K": {"300 K": [-573, -376, -188, -45], "600 K": [-663, -465, -269, -95], "900 K": [-717, -519, -322, -138]}, "conductivity_over_relaxation_time_1e18_per_ohm_m_s": {"300 K": [0.045, 0.44, 4.4, 41], "600 K": [0.041, 0.41, 4.1, 39], "900 K": [0.038, 0.37, 3.7, 36]}, "fermi_level_above_the_conduction_band_bottom_eV": {"300 K": [-0.12, -0.06, 0.0, 0.12], "600 K": [-0.31, -0.19, -0.06, 0.09], "900 K": [-0.52, -0.34, -0.15, 0.05]}, "conductivity_mass_in_electron_masses": {"300 K": [0.63, 0.63, 0.64, 0.68], "600 K": [0.68, 0.68, 0.69, 0.72], "900 K": [0.75, 0.75, 0.76, 0.79]}, "seebeck_mass_in_electron_masses": {"300 K": [2.8, 2.8, 2.9, 3.1], "600 K": [3.1, 3.1, 3.1, 3.4], "900 K": [3.3, 3.3, 3.3, 3.4]}, "highest_power_factor_over_relaxation_time_1e10_W_per_m_K2_s": {"300 K": 33, "600 K": 100, "900 K": 150}, "doping_at_that_power_factor_per_cm3": {"300 K": 5e+20, "600 K": 1e+21, "900 K": 1e+21}, "seebeck_coefficient_at_that_power_factor_microvolt_per_K": {"300 K": -119, "600 K": -160, "900 K": -208}, "gap_of_these_bands_eV": 6.73}, "ground_state": {"method": "r²SCAN", "program": "dft", "energy_above_hull_meV_per_atom": 375, "magnetic_order": "none"}, "notes_on_the_results": {"notes": ["The bands are r²SCAN's, corrected by a fit to HSE06's own levels at 56 k-points. Near the edges the fit misses a point that is left out of it by about 3 meV, on average.", "The bands have a gap of 6.73 eV, against a gap of 5.76 eV in r²SCAN with spin–orbit coupling.", "Within 0.3 eV of their bottom, the conduction bands have minima at a point near k = (0.26, 0.26, 0.26) (8 valleys) and at R (one valley, shared by 4 bands, 0.15 eV higher). Here k is in the reciprocal axes of the conventional cell. Valleys with a barrier of under 15 meV between them count as one.", "The highest power factor is sought among the dopings of 10¹⁷ to 10²¹ per cm³ that give the coefficient the carriers' own sign, and leave the Fermi level within 0.5 eV of the gap. At 600 and 900 K it is still rising at one of those limits."], "on_the_method": {"known_error": "In our only tests with gaps over 1 eV in r²SCAN, on three oxides and TiCoSb, whose gaps reach 2.2 eV, it fell short of all 14 measured coefficients, typically by a third."}}, "run_times": {"this_property": ["r²SCAN+SOC single point with band energies, 4 runs (12 atoms, 5×5×5 k-mesh): from 6 s (bands at 35 k-points) to 23 s (bands at 111 k-points) on 16 vCPUs, summing to 60 s.", "r²SCAN+SOC single point with band energies, 3 runs (12 atoms, 5×5×5 k-mesh): from 8 s (bands at 10 k-points) to 9 s (bands at 17 k-points) on 4 vCPUs (AMD EPYC), summing to 26 s.", "Gaussian-process model of a hybrid's correction to the bands, 3 runs: 1 to 2 s each on 4 vCPUs (AMD EPYC), summing to 5 s.", "HSE06+SOC single point with band energies, 2 runs (12 atoms, 54 k-points, light settings): 34 s (bands at 20 k-points) and 76 s (bands at 28 k-points) on 16 vCPUs.", "BoltzTraP2, band interpolation and Boltzmann transport (12 atoms, 9 bands, 406 irreducible k-points): 9 s on 4 vCPUs (AMD EPYC).", "BoltzTraP2, band interpolation and search for valleys (12 atoms, 9 bands, 406 irreducible k-points): 3 s on 4 vCPUs (AMD EPYC).", "Together these used 48 vCPU-minutes."]}}